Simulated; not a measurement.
{"formula": "Pr5O4(TeO3)2Br3", "space_group": "C2/m", "property": "effective masses", "method": {"name": "r²SCAN without spin–orbit coupling or phonons, as the bare bands' conductivity masses, averaged over each edge's carriers at 300 K", "program": "Our DFT code and BoltzTraP2 26.3.1", "known_error": "We have no test with 4f electrons in the core, and in our tests against HSE06 with spin–orbit coupling, r²SCAN's mean masses were 8% off for the electrons of 12 semiconductors and 13% off for the holes of nine, which were mostly too light."}, "notes": ["A carrier's mass is the harmonic mean over directions.", "The distance to the next band is the least at one k-point, among the states within 0.1 eV of the edge.", "Spin–orbit coupling on its heavy atoms can change the masses markedly.", "Real 4f levels, which are left out, can lie within the gap, and then take the place of a band edge.", "Values are capped at 50 mₑ. A heavier mass is only rough, and the interpolation's noise can make it far too light.", "Coordinates of k are in the reciprocal axes of the conventional cell.", "The remaining notes are on the crystal's structure and ground state.", "Pr is calculated as trivalent, with its 4f electrons held in the core, so their moment and levels are left out. Its PAW file is pslibrary's, regenerated with an added f projector that was set by agreement with VASP.", "Pr's filled 4f level can really lie above the anions' bands, and narrow the gap greatly.", "The gap in r²SCAN is usually too narrow, unless a real 4f level lies inside it.", "The ground state's values with spin–orbit coupling are our DFT code's without it, plus the changes that VASP finds in r²SCAN, since our DFT code can't add it with our PAW files that hold 4f electrons in the core."], "caution": "Some of these results are doubtful; see the notes after them.", "values": {"electron_mass_mₑ": 1.1, "electron_masses_by_direction_mₑ": {"along b": 0.53, "normal to the ab plane": 1.1, "along a": 36}, "electron_density_of_states_mass_mₑ": 2.4, "effective_density_of_conduction_states_at_300_K_per_cm3": 9.6e+19, "conduction_bottom_at": "near k = (0, 0.51, 0.49)", "distance_to_the_next_conduction_band_eV": 0.55, "hole_mass_mₑ": 2.7, "hole_masses_by_direction_mₑ": {"along b": 0.93, "at 8° from the normal to the bc plane": 24, "at 8° from c": "over 50"}, "hole_density_of_states_mass_mₑ": 7.3, "effective_density_of_valence_states_at_300_K_per_cm3": 5e+20, "valence_top_at": "Γ", "distance_to_the_next_valence_band_eV": 0.0}, "structure": {"cell": {"a": 12.98, "b": 5.72, "c": 10.474, "beta": 92.93}, "sites": [["Pr", "2a", 0, 0, 0], ["Pr", "4i", 0.2948, 0, 0.103], ["Pr", "4i", 0.3899, 0, 0.7721], ["Te", "4i", 0.0761, 0, 0.6831], ["Br", "2d", 0, 0.5, 0.5], ["Br", "4i", 0.1794, 0, 0.3638], ["O", "4i", 0.2125, 0, 0.7403], ["O", "8j", 0.0425, 0.2402, 0.7995], ["O", "8j", 0.1477, 0.2525, 0.0573]], "relaxed_in": "r²SCAN", "starting_structure": "a guess, made by putting other elements into another crystal's structure, and relaxing or resizing it with learned potentials"}, "ground_state": {"method": "r²SCAN", "program": "our DFT code", "energy_above_hull_meV_per_atom": 0, "magnetic_order_without_4f_moments": "none"}, "notes_on_the_results": {"notes": ["Holes, whose edge lies at Γ: 0.93 mₑ along b, 23.7 at 8° from the normal to the bc plane and 67 at 8° from c, with a harmonic mean of 2.66. Their density-of-states mass, with all bands and valleys, is 7.32 mₑ. At the edge's own wavevector, the next band lies 0.20 eV lower. Among the states within 0.1 eV of the edge, that vertical distance falls to zero.", "HSE06 puts the valence top near k = (0, 0.5, 0.5), so the holes' masses may differ from these."]}, "run_times": {"this_property": ["Our DFT code, r²SCAN single point with band energies, 5 runs (20 atoms, 30 k-points): from 14 s (bands at 43 k-points) to 1.8 min (bands at 320 k-points) on 16 vCPUs (Intel Xeon), summing to 4.2 min.", "Our DFT code, r²SCAN single point with band energies (20 atoms, 30 k-points, bands at 2 k-points): 22 s on 4 vCPUs (Intel Xeon).", "BoltzTraP2, band interpolation and Boltzmann transport (20 atoms, 8 bands, 554 irreducible k-points): 6 s on 4 vCPUs (Intel Xeon).", "Together these used 70 vCPU-minutes."]}}